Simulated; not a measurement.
{"material": "amorphous SiO₂/largely crystalline HfO₂ with an oxide layer of 75% In and 25% Ge", "family": "dipole layers between amorphous silica and largely crystalline hafnia", "design": {"dopant": "Ge", "codopant": "In", "share": 75}, "added_cations_1e14_per_cm2": {"Ge": 1.81, "In": 5.44}, "method": "Learned potentials made this structure. NEP89 quenched the two films, and PET-MAD relaxed them, and then, with every mass set to 25 u, melted the middle of the stack at 5000 K, held it at 3200 K for 4.5 ps, cooled it to 1400 K in 9 ps and then to 100 K, and relaxed it. r²SCAN at 500 eV (PAW, Γ point, dipole correction) then relaxed it for up to 12 steps, towards 0.12 eV/Å. Atoms tagged 0 stayed where the potentials put them, and those tagged 2 moved as one body. The undoped stacks' and crystalline oxides' values were calculated beforehand in the DFT code, with the same PAW files. A threshold shift is the vacuum step of a blank, which is the same stack with a layer of HfO₂, less this stack's.", "check_against_measurements": "This method missed its check: for six elements, differences between mean shifts were 0.32 V off, where 0.25 was allowed and predicting no change gives 0.44. That supports a large change's direction, and not its size. The other quantities are unchecked. No measured shift was compared for Ge. No measured shift was compared for In.", "limits": "There is no silicon channel, gate metal or fixed charge, and the layer was put at the interface by hand. The potentials have no explicit long-range electrostatics. PET-MAD's energies favour large dipoles more than r²SCAN's do, so it probably exaggerates differences between layers. The slab's free faces can set its gap. The melt's height is fixed by an assumed volume for each oxide, which the added thickness mostly repeats.", "note": "This is one small glass. Its step scatters from glass to glass by 0.6 to 1.2 V, depending on the layer, so only the mean of many is a prediction. A state's shares are as the DFT code divides it among the atoms, and another division would give other shares.", "zero_of_the_shifts": "The blank only adds HfO₂ to HfO₂, which should shift nothing, yet its vacuum step lies 0.26 ± 0.05 V from that of the stack with no layer, for an unknown cause. So the zero of these shifts is unsure by about that much, and those from the blank were mostly more negative than the measured ones. This layer's mean shift is negative from the blank and positive from the stack with no layer, so the calculation doesn't show which way it moves a threshold.", "threshold_shift_of_all_cells_V": {"mean": -0.143, "standard_error": 0.076, "cells": 127, "mean_from_the_stack_with_no_layer": 0.118}, "r2SCAN": {"vacuum_step_hafnia_less_silica_eV": -0.935, "slab_gap_eV": 2.962, "highest_filled_state_shares": {"Si": 0.0, "O": 0.96, "Hf": 0.04, "In": 0.0, "Ge": 0.0}, "lowest_empty_state_shares": {"Si": 0.03, "O": 0.56, "Hf": 0.03, "In": 0.35, "Ge": 0.03}, "threshold_shift_V": -0.931, "largest_force_left_eV_per_angstrom": 0.058, "dopants": {"Ge": {"effective_coordination_number": 4.02, "oxygen_bond_angstrom": 1.771, "share_of_its_oxygens_on_Si": 0.12, "share_of_its_oxygens_on_Hf": 0.62}, "In": {"effective_coordination_number": 4.62, "oxygen_bond_angstrom": 2.134, "share_of_its_oxygens_on_Si": 0.4, "share_of_its_oxygens_on_Hf": 0.45}}, "Si_O_Si_bridges": 42, "oxygens_on_one_Si": 11, "O_O_bonds": 0}, "structure_from_the_learned_potentials": {"cell_angstrom": [10.5, 10.5, 29.0], "elements": "Si O O O O Si O Si O O O O O O O O Si O O O O Si Si O Si Si Si Si O O O O O O O O O Si O O O Si Si O O O Si O Si Si Si Si O O Si O O O O O O O Si Si O O Si Si O Si O O O O O O O Hf O O O O O O Hf Hf Hf Hf Hf Hf Hf O O Hf Hf Hf Hf Hf Hf Hf Hf Hf Hf O O O O O Hf O O O Hf O O Hf O O O O O O O O O O O O O Hf O O Hf O O O O O Hf O O O O O In O In In O O O O In O O O O O O In In Ge O Ge O", "tags": "000001100110010111111111100010001000000110111110011101001001010011111110221112121112121112222121111112212212211121221112221222122211222211122112111111111111111111111", "positions_angstrom": [[9.438, 1.567, 7.403], [3.667, 6.087, 7.562], [10.252, 8.343, 5.782], [7.912, 2.169, 7.556], [0.241, 3.894, 8.684], [1.076, 8.296, 12.018], [7.181, 1.207, 11.455], [0.986, 3.529, 7.31], [6.335, 0.138, 7.317], [6.49, 6.216, 11.976], [4.583, 0.44, 11.193], [3.45, 8.221, 9.086], [4.907, 9.695, 5.425], [1.462, 1.975, 10.906], [9.073, 8.654, 8.282], [3.43, 4.933, 11.857], [1.911, 5.399, 11.764], [8.413, 0.43, 13.615], [1.292, 5.514, 10.281], [4.431, 9.952, 13.638], [2.565, 9.093, 11.857], [6.26, 7.324, 10.858], [8.63, 1.198, 12.188], [1.559, 6.782, 12.465], [10.352, 5.077, 9.651], [6.342, 1.71, 7.672], [2.511, 9.424, 8.495], [1.383, 8.343, 5.986], [0.955, 4.043, 12.433], [2.467, 2.821, 7.433], [5.47, 8.047, 7.366], [5.261, 2.635, 6.856], [9.036, 2.751, 12.711], [9.355, 0.16, 6.622], [1.267, 4.969, 6.636], [10.402, 2.577, 6.547], [9.43, 6.233, 9.022], [3.481, 10.419, 5.837], [10.253, 1.352, 8.797], [1.621, 10.267, 9.585], [5.481, 6.678, 9.557], [2.72, 5.62, 6.316], [9.106, 0.719, 17.302], [9.411, 4.404, 10.783], [5.879, 1.808, 9.248], [5.259, 8.481, 11.504], [4.337, 3.773, 12.63], [7.583, 8.795, 6.037], [6.082, 9.27, 6.502], [5.702, 1.596, 10.841], [4.157, 9.574, 12.044], [9.213, 7.766, 9.648], [2.229, 6.995, 5.552], [0.276, 8.92, 13.243], [9.071, 9.065, 6.693], [2.196, 9.582, 5.267], [3.165, 2.66, 12.974], [1.453, 8.596, 7.592], [3.56, 4.339, 5.649], [7.757, 7.892, 10.39], [3.37, 10.364, 7.478], [0.004, 8.127, 10.681], [4.518, 7.212, 8.374], [3.714, 2.834, 6.336], [9.786, 0.586, 11.189], [9.373, 5.507, 13.142], [1.676, 2.405, 12.462], [9.697, 4.169, 12.322], [5.276, 2.997, 11.551], [0.527, 0.874, 10.12], [5.821, 1.815, 15.488], [3.457, 1.497, 5.406], [0.287, 9.611, 21.706], [3.791, 1.838, 21.915], [9.388, 7.028, 15.737], [0.37, 5.73, 17.636], [5.442, 0.29, 19.277], [7.29, 0.365, 23.295], [5.464, 3.123, 20.155], [7.286, 9.611, 21.708], [3.955, 7.93, 18.21], [7.532, 5.613, 18.044], [1.613, 2.203, 16.194], [5.538, 6.772, 23.726], [7.114, 4.094, 19.42], [3.789, 0.364, 23.294], [1.381, 4.229, 16.453], [7.171, 9.59, 19.556], [2.008, 6.997, 18.306], [2.038, 8.202, 22.191], [9.039, 2.956, 22.211], [9.037, 4.33, 23.68], [2.04, 1.515, 23.73], [9.166, 6.977, 18.07], [5.539, 8.202, 22.191], [0.426, 9.607, 19.618], [1.952, 1.725, 18.281], [5.322, 1.29, 17.472], [5.795, 6.89, 18.198], [3.719, 4.208, 19.526], [3.795, 9.582, 19.471], [7.288, 5.622, 23.305], [3.788, 5.622, 23.305], [5.601, 8.344, 20.037], [9.038, 6.771, 23.726], [5.537, 9.576, 23.658], [2.074, 5.601, 19.799], [2.036, 4.33, 23.68], [5.54, 2.954, 22.212], [4.333, 7.346, 14.568], [5.127, 4.397, 13.885], [0.338, 8.261, 18.127], [0.288, 5.621, 23.304], [7.205, 8.5, 14.223], [3.786, 4.362, 21.726], [0.289, 0.365, 23.294], [9.041, 8.881, 20.029], [2.979, 5.262, 17.508], [5.365, 5.514, 19.494], [0.287, 4.363, 21.724], [5.538, 4.33, 23.679], [7.289, 4.364, 21.725], [2.098, 3.014, 20.092], [0.289, 1.84, 21.915], [9.041, 9.574, 23.659], [2.037, 6.771, 23.724], [2.11, 0.314, 19.745], [3.789, 7.086, 21.909], [0.287, 7.085, 21.907], [9.039, 8.201, 22.191], [0.662, 3.306, 18.15], [8.953, 3.375, 20.006], [2.04, 2.954, 22.211], [9.039, 1.514, 23.733], [7.288, 7.085, 21.908], [7.29, 1.84, 21.916], [3.351, 0.104, 17.523], [6.438, 3.088, 17.743], [0.236, 4.551, 19.656], [5.541, 1.514, 23.733], [2.039, 9.577, 23.659], [7.446, 5.221, 14.961], [7.401, 8.162, 18.103], [3.784, 9.61, 21.706], [6.167, 6.639, 13.917], [9.576, 10.214, 16.068], [10.318, 1.748, 15.092], [3.772, 9.148, 15.758], [7.74, 0.43, 18.118], [5.232, 5.86, 16.453], [2.568, 4.974, 14.967], [10.411, 0.644, 18.347], [6.13, 3.861, 15.774], [3.773, 2.645, 18.068], [9.481, 6.111, 19.767], [10.224, 4.184, 15.275], [2.446, 7.547, 16.236], [5.573, 9.942, 16.363], [0.829, 1.478, 13.406], [6.383, 10.471, 14.479], [9.214, 8.856, 14.516], [9.158, 5.51, 14.912], [2.07, 8.327, 20.009], [3.562, 6.177, 15.725], [8.945, 2.122, 16.526]]}, "structure_after_r2SCAN": {"cell_angstrom": [10.5, 10.5, 29.0], "elements": "Si O O O O Si O Si O O O O O O O O Si O O O O Si Si O Si Si Si Si O O O O O O O O O Si O O O Si Si O O O Si O Si Si Si Si O O Si O O O O O O O Si Si O O Si Si O Si O O O O O O O Hf O O O O O O Hf Hf Hf Hf Hf Hf Hf O O Hf Hf Hf Hf Hf Hf Hf Hf Hf Hf O O O O O Hf O O O Hf O O Hf O O O O O O O O O O O O O Hf O O Hf O O O O O Hf O O O O O In O In In O O O O In O O O O O O In In Ge O Ge O", "tags": "000001100110010111111111100010001000000110111110011101001001010011111110221112121112121112222121111112212212211121221112221222122211222211122112111111111111111111111", "positions_angstrom": [[9.438, 1.567, 7.403], [3.667, 6.087, 7.562], [10.252, 8.343, 5.782], [7.912, 2.169, 7.556], [0.241, 3.894, 8.684], [1.066, 8.12, 12.016], [7.117, 0.918, 11.399], [0.986, 3.529, 7.31], [6.335, 0.138, 7.317], [6.534, 5.962, 11.823], [4.546, 0.208, 11.128], [3.45, 8.221, 9.086], [4.907, 9.695, 5.425], [1.4, 1.907, 10.814], [9.073, 8.654, 8.282], [3.38, 4.718, 11.802], [1.871, 5.235, 11.762], [8.433, 0.247, 13.538], [1.276, 5.47, 10.286], [4.425, 9.588, 13.576], [2.541, 8.885, 11.794], [6.286, 7.158, 10.803], [8.583, 0.995, 12.094], [1.526, 6.601, 12.504], [10.335, 5.068, 9.643], [6.342, 1.71, 7.672], [2.511, 9.424, 8.495], [1.383, 8.343, 5.986], [0.901, 3.876, 12.356], [2.467, 2.821, 7.433], [5.47, 8.047, 7.366], [5.261, 2.635, 6.856], [8.943, 2.574, 12.498], [9.355, 0.16, 6.622], [1.267, 4.969, 6.636], [10.402, 2.577, 6.547], [9.43, 6.233, 9.022], [3.481, 10.419, 5.837], [10.253, 1.352, 8.797], [1.599, 10.196, 9.587], [5.498, 6.586, 9.483], [2.72, 5.62, 6.316], [9.062, 0.141, 17.213], [9.369, 4.383, 10.734], [5.85, 1.714, 9.229], [5.258, 8.261, 11.458], [4.257, 3.514, 12.534], [7.583, 8.795, 6.037], [6.082, 9.27, 6.502], [5.661, 1.372, 10.794], [4.14, 9.331, 11.981], [9.204, 7.744, 9.641], [2.229, 6.995, 5.552], [0.284, 8.727, 13.275], [9.071, 9.065, 6.693], [2.196, 9.582, 5.267], [3.107, 2.4, 12.865], [1.453, 8.596, 7.592], [3.56, 4.339, 5.649], [7.748, 7.829, 10.377], [3.37, 10.364, 7.478], [-0.011, 8.036, 10.694], [4.518, 7.212, 8.374], [3.714, 2.834, 6.336], [9.737, 0.389, 11.092], [9.347, 5.264, 13.162], [1.602, 2.24, 12.382], [9.645, 3.988, 12.236], [5.238, 2.769, 11.493], [0.484, 0.777, 10.087], [5.786, 1.295, 15.315], [3.457, 1.497, 5.406], [0.267, 8.75, 21.45], [3.771, 0.976, 21.658], [9.316, 6.464, 15.744], [0.302, 5.016, 17.49], [5.389, -0.483, 19.075], [7.27, -0.496, 23.039], [5.475, 2.326, 19.892], [7.266, 8.75, 21.452], [3.92, 7.211, 17.976], [7.479, 4.947, 17.852], [1.555, 1.5, 15.959], [5.518, 5.911, 23.47], [7.119, 3.391, 19.229], [3.769, -0.498, 23.038], [1.358, 3.526, 16.242], [7.118, 8.852, 19.328], [1.973, 6.226, 18.081], [2.018, 7.341, 21.935], [9.019, 2.094, 21.954], [9.017, 3.468, 23.424], [2.019, 0.654, 23.474], [9.098, 6.346, 18.022], [5.518, 7.341, 21.934], [0.414, 8.851, 19.391], [1.929, 0.974, 18.04], [5.365, 0.66, 17.33], [5.746, 6.17, 18.027], [3.683, 3.447, 19.294], [3.758, 8.819, 19.247], [7.268, 4.76, 23.049], [3.768, 4.761, 23.049], [5.583, 7.551, 19.797], [9.018, 5.91, 23.47], [5.517, 8.715, 23.402], [2.026, 4.825, 19.604], [2.016, 3.468, 23.423], [5.519, 2.093, 21.955], [4.333, 6.85, 14.385], [5.068, 4.086, 13.794], [0.341, 7.543, 17.9], [0.268, 4.76, 23.048], [7.257, 8.055, 14.042], [3.766, 3.501, 21.47], [0.269, -0.496, 23.038], [9.011, 7.986, 19.702], [2.921, 4.485, 17.314], [5.313, 4.755, 19.291], [0.267, 3.502, 21.468], [5.518, 3.469, 23.423], [7.269, 3.503, 21.468], [2.097, 2.194, 19.844], [0.268, 0.979, 21.659], [9.021, 8.713, 23.403], [2.017, 5.91, 23.468], [2.09, -0.471, 19.5], [3.768, 6.224, 21.653], [0.267, 6.224, 21.651], [9.018, 7.34, 21.935], [0.668, 2.581, 17.919], [8.933, 2.544, 19.757], [2.02, 2.093, 21.955], [9.019, 0.653, 23.476], [7.268, 6.224, 21.652], [7.27, 0.978, 21.66], [3.31, -0.621, 17.295], [6.433, 2.459, 17.532], [0.181, 3.787, 19.423], [5.521, 0.653, 23.477], [2.019, 8.716, 23.403], [7.408, 4.673, 14.827], [7.313, 7.496, 17.84], [3.764, 8.749, 21.45], [6.208, 6.172, 13.796], [9.475, 9.652, 15.941], [10.168, 1.087, 14.915], [3.775, 8.576, 15.618], [7.7, -0.186, 18.024], [5.13, 5.25, 16.258], [2.459, 4.429, 14.73], [10.368, -0.049, 18.224], [6.065, 3.321, 15.629], [3.753, 1.91, 17.832], [9.336, 5.27, 19.622], [10.155, 3.595, 15.11], [2.407, 6.887, 16.041], [5.614, 9.398, 16.195], [0.721, 1.287, 13.238], [6.425, 10.01, 14.345], [9.248, 8.206, 14.486], [9.117, 4.956, 14.898], [2.043, 7.537, 19.775], [3.521, 5.603, 15.432], [8.932, 1.552, 16.471]]}, "run_times": ["melt and quench of 2 cells with the learned potential PET-MAD, 64 runs (165 atoms): 2,403 to 6,592 s each on 4 vCPUs (AMD EPYC, Intel Xeon).", "r²SCAN relaxation, 128 runs (165 atoms): 144 to 1,420 s each on 16 vCPUs (AMD EPYC, Intel Xeon).", "HSE06 single point, 4 runs (165 atoms): 436 to 690 s each on 16 vCPUs (AMD EPYC, Intel Xeon)."]}